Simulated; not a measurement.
{"formula": "Bi2OSe2", "space_group": "P4/nmm", "property": "phonon spectrum", "method": {"name": "harmonic phonons by finite displacements in r²SCAN+rVV10", "program": "The DFT code for the forces and phonopy 4.13 for the interpolation, with our own scripts for the force constants and sums", "known_error": "In our tests of r²SCAN on insulators without moments, the highest optical frequency at Γ, without any longitudinal shift, was typically 1.3% from the measured one (91 crystals) and the entropy at 298 K 1.2% (62), with nine in ten within about 6 and 4%, but one soft polar mode was 30% too low."}, "notes": ["The force constants are from frozen waves at 6 distinct wavevectors, on a superlattice that is at least 8 Å across.", "The LO–TO splitting is from Born charges and ε∞ found by perturbation theory with r²SCAN.", "The optical frequencies at Γ are without the shift of the longitudinal modes.", "The sums over the modes are given whether or not the crystal survives to each temperature, and leave out anharmonicity and thermal expansion.", "An instability between the calculated wavevectors could be missed, as could a weak one to a uniform strain.", "The Debye temperature is that of a Debye spectrum with the same mean frequency, and can lie far from the usual one, which rests on the sound waves.", "The dispersion's lines are in the reciprocal axes of the conventional cell, and run from Γ up to the wave that doubles the primitive cell. A point with * is interpolated, which is least sure for the lowest branches, and can make a real mode imaginary. At ζ = 0 the longitudinal modes have their shift for that direction. On a superlattice under 10 Å across, a low mode with * can be off by half or more, as one was in our test of HfVGe. Here the interpolation may well make the lowest modes too soft.", "A negative frequency is an imaginary one.", "Wavevectors q are in the reciprocal axes of the conventional cell.", "The vibrations are calculated without spin–orbit coupling, which can shift them with such heavy atoms.", "The remaining notes are on the crystal's structure and ground state.", "The ground state's two gaps alone don't show whether spin–orbit coupling has inverted the bands.", "Without spin–orbit coupling, the gap in r²SCAN+rVV10 of a compound of Pb, Bi or Po can be far wider than the real one, as it is in PbTe and Bi₂Te₃.", "With spin–orbit coupling a gap in r²SCAN+rVV10 is usually too narrow, unless the bands are inverted, so it needn't be nearer the real one than the gap without."], "caution": "Some of these results are doubtful; see the notes after them.", "structure": {"origin_choice": 2, "cell": {"a": 4.04, "c": 14.621}, "sites": [["Bi", "2c", 0.25, 0.25, 0.0835], ["Bi", "2c", 0.25, 0.25, 0.6365], ["O", "2a", 0.75, 0.25, 0], ["Se", "2c", 0.25, 0.25, 0.3999], ["Se", "2c", 0.25, 0.25, 0.8168]], "relaxed_in": "r²SCAN+rVV10", "starting_structure": "a calculated one from the Materials Project"}, "values": {"has_imaginary_modes": null, "highest_frequency_cm-1": 480, "optical_frequencies_at_gamma_cm-1": [16, 16, 25, 25, 50, 50, 56, 56, 56, 62, 75, 75, 81, 81, 88, 88, 91, 100, 142, 187, 223, 223, 225, 357, 379, 379, 439], "highest_longitudinal_frequency_at_gamma_cm-1": 480, "frequencies_at_zone_boundary_cm-1": {"Z": [9, 9, 15, 15, 23, 23, 29, 41, 49, 49, 63, 63, 68, 68, 74, 84, 84, 87, 87, 95, 100, 143, 223, 223, 224, 226, 357, 379, 379, 480], "M": [50, 50, 55, 55, 58, 58, 60, 60, 77, 77, 88, 88, 101, 101, 104, 104, 112, 112, 120, 120, 150, 150, 197, 197, 227, 227, 298, 298, 426, 426], "A": [50, 50, 55, 55, 57, 57, 61, 61, 78, 78, 87, 87, 101, 101, 105, 105, 110, 110, 120, 120, 150, 150, 197, 197, 227, 227, 298, 298, 426, 426], "R": [51, 51, 52, 52, 63, 63, 67, 67, 70, 70, 91, 91, 102, 102, 126, 126, 131, 131, 160, 160, 172, 172, 195, 195, 326, 326, 338, 338, 362, 362], "X": [51, 51, 52, 52, 61, 61, 67, 67, 72, 72, 91, 91, 102, 102, 127, 127, 130, 130, 160, 160, 172, 172, 195, 195, 326, 326, 338, 338, 362, 362]}, "dispersion_cm-1": {"(ζ, 0, 0)": {"ζ = 0": [0, 0, 0, 16, 21, 25, 25, 50, 50, 56, 56, 61, 62, 75, 75, 81, 88, 88, 91, 100, 142, 145, 187, 223, 225, 279, 357, 379, 379, 439], "ζ = 1/4*": [28, 36, 39, 51, 52, 54, 56, 65, 69, 75, 82, 87, 87, 89, 99, 105, 105, 119, 123, 127, 154, 171, 189, 208, 261, 331, 353, 360, 367, 374], "ζ = 1/2": [51, 51, 52, 52, 61, 61, 67, 67, 72, 72, 91, 91, 102, 102, 127, 127, 130, 130, 160, 160, 172, 172, 195, 195, 326, 326, 338, 338, 362, 362]}, "(ζ, ζ, 0)": {"ζ = 0": [0, 0, 0, 16, 21, 25, 25, 50, 50, 56, 56, 61, 62, 75, 75, 81, 88, 88, 91, 100, 142, 145, 187, 223, 225, 279, 357, 379, 379, 439], "ζ = 1/4*": [-11, 41, 43, 56, 67, 67, 68, 72, 87, 88, 93, 93, 96, 98, 106, 107, 111, 120, 130, 130, 153, 170, 191, 200, 227, 317, 331, 339, 381, 403], "ζ = 1/2": [50, 50, 55, 55, 58, 58, 60, 60, 77, 77, 88, 88, 101, 101, 104, 104, 112, 112, 120, 120, 150, 150, 197, 197, 227, 227, 298, 298, 426, 426]}, "(0, 0, ζ)": {"ζ = 0": [0, 0, 0, 16, 16, 25, 25, 50, 50, 56, 56, 62, 64, 75, 75, 81, 81, 88, 88, 91, 105, 142, 223, 223, 225, 226, 357, 379, 379, 480], "ζ = 1/4*": [6, 6, 15, 15, 17, 24, 24, 49, 49, 51, 59, 59, 71, 72, 72, 83, 83, 88, 88, 92, 103, 143, 223, 223, 224, 226, 357, 379, 379, 480], "ζ = 1/2": [9, 9, 15, 15, 23, 23, 29, 41, 49, 49, 63, 63, 68, 68, 74, 84, 84, 87, 87, 95, 100, 143, 223, 223, 224, 226, 357, 379, 379, 480]}}, "density_of_states": {"bin_width_cm-1": 25, "percent_of_modes": [1, 9, 19, 16, 13, 9, 5, 5, 1, 2, 1, 1, 3, 4, 3, 3, 2, 0, 0]}, "mean_frequency_cm-1": 146, "mean_frequency_by_element_cm-1": {"Bi": 81, "O": 330, "Se": 118}, "debye_temperature_of_the_mean_frequency_K": 280, "widest_gap_cm-1": 12, "branch_groups": [{"branches": 22, "range_cm-1": [0, 175], "kinetic_energy_percent": {"Bi": 53, "Se": 47}}, {"branches": 8, "range_cm-1": [187, 480], "kinetic_energy_percent": {"O": 74, "Se": 21}}], "zero_point_energy_meV_per_atom": 27.1, "vibrational_free_energy_meV_per_atom": {"50 K": 26, "100 K": 19, "200 K": -7, "298 K": -44, "600 K": -201, "1000 K": -468}, "vibrational_entropy_J_per_K_mol_atoms": {"50 K": 7.6, "100 K": 17.6, "200 K": 31.6, "298 K": 40.7, "600 K": 57.6, "1000 K": 70.2}, "isochoric_heat_capacity_J_per_K_mol_atoms": {"50 K": 11.2, "100 K": 17.6, "200 K": 22.1, "298 K": 23.5, "600 K": 24.6, "1000 K": 24.8}, "isochoric_specific_heat_at_298_K_J_per_g_K": 0.199, "mean_on_site_force_constant_N_per_m": {"Bi": 106, "O": 106, "Se": 76}, "rms_displacement_along_one_axis_at_298_K_Å": null, "rms_displacement_along_one_axis_at_0_K_Å": null, "rms_displacement_by_axis_at_298_K_Å": null}, "ground_state": {"method": "r²SCAN+rVV10", "program": "dft", "energy_above_hull_meV_per_atom": 32, "magnetic_order": "none"}, "notes_on_the_results": {"notes": ["No mode is imaginary at the wavevectors that were calculated. Between them the interpolation dips to 18i cm⁻¹ in a few modes, which is probably its own error. Calculated directly at q = (1/5, 1/5, 0), where it gave 14i, the lowest mode is 35 cm⁻¹.", "The zone's boundary is listed only where a wave doubles the cell. The softest mode there has 81% of its kinetic energy on Bi and 15% on Se, and moves the atoms mostly perpendicular to c. Bi moves furthest.", "The displacements are unsettled and may be far off, and the sums at 50 to 200 K are less sure than the rest, since they rest on the longest waves, which the interpolation makes too soft.", "A mode at Γ or on the zone's boundary is too soft, beside the calculation's noise, to be sure of its frequency or that it's real."]}, "run_times": {"this_property": ["r²SCAN+rVV10 single point, 2 runs (10 atoms): 15 s (128 k-points) and 22 s (120 k-points) on 4 vCPUs (AMD EPYC).", "r²SCAN+rVV10 single point, 38 runs: from 14 s (10 atoms, 128 k-points) to 2.0 min (50 atoms, 24 k-points) on 16 vCPUs (AMD EPYC), summing to 24 min.", "r²SCAN DFPT permittivity and Born charges with their ground state (10 atoms, 128 k-points, 1,024-point k-mesh for the density and further k-points of its own for the field's response): 67 s on 16 vCPUs (AMD EPYC).", "phonopy, phonon spectrum and thermal properties from given force constants (10 atoms): 2 s on 4 vCPUs (AMD EPYC).", "phonopy, phonon density of states from given force constants (10 atoms): 1 s on 4 vCPUs (Intel Xeon).", "phonopy, phonon dispersion from given force constants (10 atoms): 1 s on 4 vCPUs (Intel Xeon).", "Together these used 6.7 vCPU-hours."]}}